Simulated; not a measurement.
{"film": "amorphous In–Ga oxide (In:Ga = 1:5)", "defect": "one H in an oxygen vacancy", "method": "Plane-wave PAW DFT in VASP 6.6.1, with the potentials In_d, Ga_d_GW, Zn, O and H, at 450 eV, in a periodic amorphous cell of about 72 metal atoms, made self-consistent at the one k-point (¼, ¼, ¼). Each run begins with a rough one in PBEsol, which in a charged cell gives a BRMIX warning, as it starts from neutral atoms. Every run is a single point at a structure that r²SCAN relaxed in our DFT code, in a cell that a learned potential had quenched. A defect's structure is a minimum from a search about one site. It needn't be the lowest there, nor its charge the stable one. The cell has one defect for about 100 O, and a uniform background cancels any charge. Its O are matched to the perfect film's by the least movement, which also names any vacant site, and a distance from the defect is from the nearest of that site and its H. r²SCAN and LAK are meta-GGAs, and HSE06 is a screened hybrid. A quadrupole coupling, as NMR sees it, is C_Q = eQV_zz/h, where V_zz is the largest principal value in size of the electric field gradient at the nucleus, with the atoms at rest and no spin. η is that tensor's asymmetry, from 0 to 1, and near 1 the sign of C_Q means little. Q is 2.85783 for ²H, −25.58 for ¹⁷O, 772 for ¹¹⁵In, 107 for ⁷¹Ga and 122 for ⁶⁷Zn, in mb (Pyykkö, Mol. Phys. 116, 1328, 2018), the last good to 8%. The cores are frozen, so their polarisation is left out. The atoms described are any H, any hydroxyl's O, the nearest metal to any H on metal and, where electrons are trapped, the nearby metal or pair of metals whose spheres gain most s electrons in r²SCAN. Beside an H, those must also match the metals that hold the electrons in our DFT code. If that leaves no O or no metal, the most changed one is added, which is that within 4 Å whose 1s level the defect moves most, up or down. In, Ga and Zn count as bonded to O within 2.65, 2.35 and 2.5 Å, and to H within 2.45, 2.2 and 2.25, and H to O within 1.3.", "film's_making": "The film is modelled by 8 cubic, periodic and stoichiometric cells of 180 atoms, with no surface and no hydrogen of their own. A learned potential cooled each from a melt, at 10 K/ps from 1,900 to 700 K, at no pressure. r²SCAN relaxed the cells to zero pressure, though a cube keeps a shear stress of about 1 GPa, and aged them: it put a vacancy (neutral, and +2) or a proton at each O, or a hydride beside each metal atom, relaxed, undid that and relaxed again, and kept any form that was over 0.04 eV lower with no O–O or metal–metal bond. A wider search can still find lower ones. A sputtered or ALD film isn't made so, and its structure may differ.", "known_errors": "Against PySCF's r²SCAN with all electrons in 11 small molecules, the gradients at In, Ga and Zn were on average 10 to 12% too small with the usual potentials, and 2 to 4% with semicore ones, which free the next s and p shells. With either they were about 4% too small at O, and 3% too large at H. In four cells of amorphous InGaZnO₄, semicore potentials raised In's by 10%, Ga's by 9% and Zn's by 4%. No value here is corrected for that. In five defects' cells with the usual potentials, a cutoff of 600 eV or four k-points moved an element's in r²SCAN by under 1% on average. No larger cell was tried, and no second code has repeated a film.", "lab_check": "Against seven measured couplings of Zn, Ga and O in crystalline oxides and hydroxides, r²SCAN's median miss was 20%, which misses our bar of 15%, LAK's 20% and HSE06's 18%. r²SCAN's were 20 to 26% too small at three Ga, 43% at the one Zn, and up to 17% too large at three O. With semicore potentials, which we tried afterwards, its median miss was 18%. We found none at In or H, or in a film.", "series": "Quadrupole couplings: single H atoms in oxygen vacancies in amorphous In–Ga oxide (In:Ga = 1:5)", "cell": {"name": "cell 7, site 85", "atoms_with_no_defect": "In12 Ga60 O108", "side_Å": 12.94, "film's_density_g/cm³": 5.5}, "charge": "+1", "hydrogen_is": "H on metal", "metals_about_the_vacant_site_in_the_perfect_film": "InGa2", "atoms_within_4_Å_of_the_defect_or_described_below,_by_their_numbers_in_this_cell,_xyz_in_Å": "the vacant site: 0.37 -0.04 -0.38; H 179: 0.00 0.00 0.00; Ga 65: -1.57 0.49 -0.14; In 2: 1.14 1.28 1.05; O 140: 2.85 0.69 -0.10; O 127: -1.32 2.19 0.74; O 160: -1.26 -2.40 0.49; O 162: -1.29 1.57 -1.97; O 115: 0.07 0.50 2.79; Ga 56: 2.85 0.55 -1.93; O 152: -2.69 -0.16 1.29; O 103: -2.63 -0.52 -1.33; O 141: -0.30 -2.69 -1.76; Ga 38: 0.42 -3.09 -0.04; O 166: 1.18 3.02 -0.09; O 75: 2.23 -2.70 -0.09; O 143: 1.71 1.53 -2.95; Ga 40: -1.78 0.12 2.89; Ga 13: -2.15 -2.38 -1.30; O 112: 3.03 -1.19 -2.52; Ga 49: 0.00 2.04 -3.31; O 157: 0.81 -2.96 2.15; Ga 28: -2.81 0.70 -2.74; In 1: -1.37 3.60 -1.07", "nuclei": [{"nucleus": "²H of atom 179", "is": "an H on metal", "neighbours_(and_how_many_O_each_metal_has)": "Ga at 1.65 Å (4 O), In at 2.01 Å (5 O); nearest O at 2.65 and 2.75 Å", "C_Q_MHz": {"r²SCAN": 0.057, "LAK": 0.059, "HSE06": 0.059}, "η": {"r²SCAN": 0.46, "LAK": 0.45, "HSE06": 0.45}}, {"nucleus": "¹⁷O of atom 140", "is": "the most changed O within 4 Å", "neighbours_(and_how_many_O_each_metal_has)": "Ga at 1.83 Å (4 O), Ga at 1.92 Å (5 O), In at 2.14 Å (5 O)", "from_the_defect_Å": 2.6, "in_the_perfect_film": "Ga at 1.85 Å (4 O), Ga at 1.86 Å (5 O), In at 2.12 Å (6 O)", "moved_from_there_Å": 0.14, "in_the_perfect_film_in_r²SCAN": {"C_Q_MHz": 5.67, "η": 0.4}, "C_Q_MHz": {"r²SCAN": 6.61, "LAK": 6.27, "HSE06": 6.76}, "η": {"r²SCAN": 0.41, "LAK": 0.43, "HSE06": 0.41}}, {"nucleus": "⁷¹Ga of atom 65", "is": "the nearest metal to an H on metal", "neighbours": "O at 1.89, 1.93, 1.93 and 2.14 Å; H at 1.65 Å; nearest metal Ga at 2.89 Å", "from_the_defect_Å": 1.65, "in_the_perfect_film": "O at 1.87, 1.88, 1.95, 1.99 and 2.12 Å; nearest metal Ga at 2.87 Å", "moved_from_there_Å": 0.19, "in_the_perfect_film_in_r²SCAN": {"C_Q_MHz": 23.1, "η": 0.53}, "C_Q_MHz": {"r²SCAN": 19.0, "LAK": 19.0, "HSE06": 19.4}, "η": {"r²SCAN": 0.85, "LAK": 0.86, "HSE06": 0.9}}], "other_atoms_within_4_Å": {"columns": "the atom (and its neighbours), its distance from the defect in Å, C_Q in MHz in the perfect film in r²SCAN, the same here in r²SCAN, LAK and HSE06, and η here in r²SCAN", "rows": ["In 2 (5 O and 1 H, was 6 O) 2.01 225 211 207 219 0.56", "O 127 (In2Ga2) 2.66 -4.95 -4.71 -4.55 -4.80 0.36", "O 160 (Ga3) 2.75 4.68 4.50 4.21 4.67 0.62", "O 162 (InGa3) 2.81 3.14 2.91 2.69 3.02 0.26", "O 115 (In3Ga) 2.83 -2.19 -2.75 -2.67 -2.77 0.35", "Ga 56 (4 O) 2.99 -16.5 23.1 23.2 24.0 0.28", "O 152 (Ga3) 2.99 6.51 6.17 5.89 6.30 0.50", "O 103 (Ga3) 2.99 5.05 5.04 4.67 5.25 0.24", "O 141 (Ga3) 3.06 4.72 4.53 4.04 4.78 0.70", "Ga 38 (5 O) 3.06 -25.5 -22.4 -22.5 -23.3 0.65", "O 166 (In2Ga) 3.18 -3.37 -3.80 -3.63 -3.89 0.29", "O 75 (Ga3) 3.26 5.37 5.52 5.13 5.72 0.15", "O 143 (Ga3) 3.30 6.71 5.99 5.67 6.15 0.56", "Ga 40 (4 O) 3.39 22.1 22.3 22.2 22.9 0.79", "Ga 13 (5 O) 3.45 10.8 12.4 12.5 12.8 0.39", "O 112 (Ga3) 3.61 5.35 5.49 5.15 5.67 0.51", "Ga 49 (4 O) 3.61 21.9 22.4 22.4 23.3 0.87", "O 157 (InGa3) 3.75 -2.40 -2.37 -2.23 -2.51 0.25", "Ga 28 (4 O) 3.99 21.7 22.1 22.2 22.8 0.60", "In 1 (6 O) 4.00 211 189 188 198 0.67"]}, "run_times": ["r²SCAN ground state, with core levels and field gradients, in VASP, 2 runs (180 atoms): 568 to 621 s each on 16 vCPUs (AMD EPYC, Intel Xeon).", "LAK ground state, with core levels and field gradients, in VASP (180 atoms): 590 s on 16 vCPUs (Intel Xeon).", "HSE06 ground state, with core levels and field gradients, in VASP (180 atoms): 2,959 s on 16 vCPUs (Intel Xeon)."]}